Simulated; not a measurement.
{"material": "amorphous LaAlO₃", "defect": "Cl in place of O", "method": "These results are calculated by density functional theory, in the hybrid HSE06 unless a key names another functional. The film is modelled by 6 periodic cells, with no surface, which were chosen from 8 for a low energy and a wide gap. First the learned potential PET-MAD-S 1.6 quenched them from the melt at about 60 K/ps, with springs to keep hot anions from pairing. r²SCAN then aged each by keeping whichever of over 100 local disturbances lowered it, and r²SCAN+rVV10 relaxed it to zero stress. Plain r²SCAN then relaxed its atoms once more. Each site is a random O atom of a cell. The film only relaxes about the defect, and isn't melted or annealed with it, so an impurity that was there during growth may be bonded otherwise. Our plane-wave PAW DFT code relaxed each charge at fixed volume and spin, first in r²SCAN (500 eV) from distorted starts and from the neighbouring charges' structures, and then in HSE06 (450 eV) from the best of those, at the k-point (¼, ¼, ¼), with Γ too for the band edges. Spin–orbit coupling and zero-point motion are left out. Charged cells have Kumagai and Oba's correction, and vertical levels that of Gake et al., both in our own code, with the film's dielectric constants from perturbation theory in r²SCAN, at Γ in one to three of its cells.", "known_error": "In our tests, mostly on vacancies, H and main-group guests in oxides and nitrides, a site's thermodynamic level in HSE06 moved by 0.05 eV in VASP at the same structures (root mean square), by 0.2 in a cell four times as large, and by 0.2 with 60% more starts, which moved a mean of six sites by 0.1. Most hardly moved, and a few by 1 eV or more. Those starts moved HSE06's vertical levels by 0.4 eV, and formation energies in both HSE06 and r²SCAN by 0.2, apart from two sites in Si₃N₄. Where we compared them, HSE06's gaps of such cells lay from about 1.5 eV under measured ones (SiO₂ and AlN) to about 1 over (Nb₂O₅), so whether a level near an edge is in a real film's gap isn't settled.", "check_against_measurements": "In HSE06, eleven vertical levels in amorphous oxides were 0.9 eV from measured absorption, photoemission and detrapping energies (root mean square), which misses our bar of 0.6, though an absorption also has the attraction that these leave out. The error in a change was 1.2 eV, against 2.1 for predicting none. HSE06's thermodynamic levels in two silicate glasses failed against redox potentials in melts: under 80% of pairs were in order, and changes were worse than predicting none. A melt compensates each charge and these cells don't, and the errors follow the defect's charge, by about 1 eV for each unit.", "definitions": "A level is the Fermi level at which two relaxed charges are equal in energy, whatever barrier lies between them. A vertical level keeps the atoms of its first charge, and has no attraction between electron and hole. Each method's edges are its own highest filled and lowest empty levels of the same cell with nothing added. They can be tail states, and they and the film's own traps can lie on the miscoordinated atoms that a fast quench leaves. U is the level at which a charge gains an electron less that at which it loses one. It is given only at sites where every carrier is on or beside the defect, so its mean needn't be the difference of the mean levels. A carrier counts as spread if under about half of it lies in a sphere of 15 atoms' volume. So small a cell can't hold a shallow, hydrogen-like state. A state with no unpaired electron is spin-restricted. Each method has its own state of each charge, which is the lowest that it found, except that one with a spread carrier has to be 0.7 eV lower to count, and one with a carrier trapped elsewhere 0.5 eV. Charges that weren't tried can be lower, as the film itself can trap further carriers. A bond is any contact within 0.45 Å of the covalent radii's sum that no third atom bridges at over 80°. Formation energies have the Fermi level at the method's own valence edge, and exchange atoms with Cl₂ molecules and O₂ molecules. They leave out what the glass itself gained, where undoing the defect shows a gain.", "charges_tried": ["+1", "0", "−1"], "sites": 6, "levels": [{"charges": "+1/0", "above_valence_edge_in_hse06_ev": {"mean": 4.7, "standard_deviation": 0.24, "sites": 6}, "below_conduction_edge_in_hse06_ev": {"mean": 0.57, "standard_deviation": 0.19, "sites": 6}, "above_valence_edge_by_site_in_hse06_ev": [4.44, 4.8, 5.03, 4.82, 4.67, 4.42], "above_valence_edge_where_all_carriers_are_on_or_beside_the_defect_in_hse06_ev": {"mean": 4.73, "standard_deviation": 0.43, "sites": 2}, "above_valence_edge_in_r2scan_ev": {"mean": 3.86, "standard_deviation": 0.25, "sites": 6}, "notes_on_hse06": ["At 4 of the 6 sites a carrier lies mainly on the film's atoms beyond the defect's first neighbours at charge 0, in a trap that the film has anyway or that the defect made.", "At 2 of the 6 sites the spin changes on the atoms beside the Cl, and hardly on the Cl itself."]}, {"charges": "0/−1", "above_valence_edge_in_hse06_ev": {"mean": 4.54, "standard_deviation": 0.44, "sites": 6}, "below_conduction_edge_in_hse06_ev": {"mean": 0.72, "standard_deviation": 0.4, "sites": 6}, "above_valence_edge_by_site_in_hse06_ev": [4.83, 4.8, 4.31, 5.08, 3.9, 4.34], "above_valence_edge_where_all_carriers_are_on_or_beside_the_defect_in_hse06_ev": {"mean": 4.32, "standard_deviation": 0.03, "sites": 2}, "above_valence_edge_in_r2scan_ev": {"mean": 3.83, "standard_deviation": 0.38, "sites": 6}, "notes_on_hse06": ["At 3 of the 6 sites a carrier lies mainly on the film's atoms beyond the defect's first neighbours at charge 0 and −1, in a trap that the film has anyway or that the defect made.", "At 2 of the 6 sites the spin changes on the atoms beside the Cl, and hardly on the Cl itself.", "At 1 of the 6 sites a carrier lies mainly on the film's atoms beyond the defect's first neighbours at charge 0, in a trap that the film has anyway or that the defect made."]}, {"charges": "+1/−1", "above_valence_edge_in_hse06_ev": {"mean": 4.62, "standard_deviation": 0.25, "sites": 6}, "below_conduction_edge_in_hse06_ev": {"mean": 0.65, "standard_deviation": 0.19, "sites": 6}, "above_valence_edge_by_site_in_hse06_ev": [4.64, 4.8, 4.67, 4.95, 4.28, 4.38], "above_valence_edge_where_all_carriers_are_on_or_beside_the_defect_in_hse06_ev": {"mean": 4.56, "standard_deviation": 0.16, "sites": 3}, "above_valence_edge_in_r2scan_ev": {"mean": 3.84, "standard_deviation": 0.26, "sites": 6}, "notes_on_hse06": ["At 3 of the 6 sites a carrier lies mainly on the film's atoms beyond the defect's first neighbours at charge −1, in a trap that the film has anyway or that the defect made."]}], "vertical_levels": [{"from_charge": "0", "to_charge": "+1", "above_valence_edge_in_hse06_ev": {"mean": 3.17, "standard_deviation": 0.86, "sites": 2}, "below_conduction_edge_in_hse06_ev": {"mean": 2.09, "standard_deviation": 0.78, "sites": 2}, "above_valence_edge_by_site_in_hse06_ev": [null, null, 3.78, null, null, 2.57], "notes_on_hse06": ["At 4 of the 6 sites there is no value, as a carrier lay away from the defect, the orbital nearest the gap wasn't the defect's, the changed state wasn't found on it, or a calculation failed. The mean leaves such sites out."]}, {"from_charge": "0", "to_charge": "−1", "above_valence_edge_in_hse06_ev": {"mean": 5.46, "sites": 1}, "below_conduction_edge_in_hse06_ev": {"mean": -0.26, "sites": 1}, "above_valence_edge_by_site_in_hse06_ev": [null, null, null, null, null, 5.46], "notes_on_hse06": ["At 5 of the 6 sites there is no value, as a carrier lay away from the defect, the orbital nearest the gap wasn't the defect's, the changed state wasn't found on it, or a calculation failed. The mean leaves such sites out.", "At 1 of the 6 sites it lies within the conduction band."]}, {"from_charge": "−1", "to_charge": "0", "above_valence_edge_in_hse06_ev": {"mean": 2.37, "standard_deviation": 0.62, "sites": 3}, "below_conduction_edge_in_hse06_ev": {"mean": 2.88, "standard_deviation": 0.66, "sites": 3}, "above_valence_edge_by_site_in_hse06_ev": [2.05, null, 1.98, null, null, 3.08], "notes_on_hse06": ["At 3 of the 6 sites there is no value, as a carrier lay away from the defect, the orbital nearest the gap wasn't the defect's, the changed state wasn't found on it, or a calculation failed. The mean leaves such sites out."]}], "u_by_charge_in_hse06_ev": {"0": {"mean": -0.4, "standard_deviation": 0.46, "sites": 2}}, "states_in_hse06": [{"charge": "+1", "sites_where_it_is_the_lowest_of_the_charges_tried_somewhere_in_the_gap": 6, "sites_by_unpaired_electrons": {"0": 6}, "bonds_of_the_added_Cl": {"La": {"mean_number": 2.7, "mean_length_angstrom": 2.95}, "Al": {"mean_number": 0.8, "mean_length_angstrom": 2.21}}, "formation_energy_in_hse06_ev": {"mean": -0.25, "standard_deviation": 0.49, "sites": 6}, "formation_energy_in_r2scan_ev": {"mean": 0.54, "standard_deviation": 0.53, "sites": 6}}, {"charge": "0", "sites_by_where_its_carriers_lie": {"some trapped elsewhere in the film": 4, "on or beside the defect": 2}, "sites_where_it_is_the_lowest_of_the_charges_tried_somewhere_in_the_gap": 3, "sites_by_unpaired_electrons": {"1": 6}, "sites_by_element_with_most_spin": {"La": 5, "Al": 1}, "the_guests_spin_and_bonds_are_of": "the 2 of these sites with no carrier elsewhere", "spin_on_the_added_Cl_where_the_state_has_unpaired_electrons": {"mean": 0.08, "standard_deviation": 0.0, "sites": 2}, "bonds_of_the_added_Cl": {"La": {"mean_number": 3.0, "mean_length_angstrom": 2.83}, "Al": {"mean_number": 1.0, "mean_length_angstrom": 2.35}}, "formation_energy_in_hse06_ev": {"mean": 4.45, "standard_deviation": 0.58, "sites": 6}, "formation_energy_in_r2scan_ev": {"mean": 4.4, "standard_deviation": 0.52, "sites": 6}}, {"charge": "−1", "sites_by_where_its_carriers_lie": {"on or beside the defect": 3, "some trapped elsewhere in the film": 3}, "sites_where_it_is_the_lowest_of_the_charges_tried_somewhere_in_the_gap": 6, "sites_by_unpaired_electrons": {"0": 6}, "the_guests_spin_and_bonds_are_of": "the 3 of these sites with no carrier elsewhere", "bonds_of_the_added_Cl": {"La": {"mean_number": 2.7, "mean_length_angstrom": 2.87}, "Al": {"mean_number": 0.7, "mean_length_angstrom": 2.29}}, "formation_energy_in_hse06_ev": {"mean": 8.99, "standard_deviation": 0.44, "sites": 6}, "formation_energy_in_r2scan_ev": {"mean": 8.23, "standard_deviation": 0.43, "sites": 6}}], "film": {"cells": 6, "atoms_in_a_cell": {"Al": 21, "La": 21, "O": 63}, "atoms_of_all_its_cells_by_number_of_bonds_in_r2scan": {"Al": {"4": 109, "5": 17}, "La": {"5": 3, "6": 33, "7": 62, "8": 23, "9": 5}, "O": {"3": 127, "4": 239, "5": 12}}, "density_in_r2scan_rvv10_g_per_cm3": 4.96, "static_dielectric_constant_in_r2scan": 16.1, "electronic_dielectric_constant_in_r2scan": 3.51, "gap_in_hse06_ev": 5.27, "gap_in_r2scan_ev": 4.18, "cells_found_to_trap_one_hole_stably_with_nothing_added_in_hse06": "6 of 6", "level_of_that_hole_above_valence_edge_in_hse06_ev": {"mean": 0.91, "standard_deviation": 0.12, "sites": 6}, "cells_found_to_trap_one_electron_stably_with_nothing_added_in_hse06": "6 of 6", "level_of_that_electron_above_valence_edge_in_hse06_ev": {"mean": 4.81, "standard_deviation": 0.15, "sites": 6}}, "run_times": ["a batch of r²SCAN relaxations in our DFT code, 101 runs (105 atoms): 17 to 1,492 s each on 16 vCPUs (AMD EPYC).", "a batch of r²SCAN single points in our DFT code, 6 runs (105 atoms): 11 to 14 s each on 16 vCPUs (AMD EPYC).", "a batch of HSE06 relaxations in our DFT code, 39 runs (2 to 105 atoms): 10 to 2,714 s each on 16 vCPUs (AMD EPYC).", "a batch of HSE06 single points in our DFT code, 9 runs (105 atoms): 31 to 434 s each on 16 vCPUs (AMD EPYC)."]}